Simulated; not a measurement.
{"formula": "C18H18Br2N2", "space_group": "P2_1/c", "property": "point defect", "of": {"defect": "S on N's site"}, "method": {"name": "r²SCAN+rVV10 supercell at one k-point, searched from several starting structures in PBEsol, relaxed in VASP, given its energies by single points in our DFT code, corrected for its size, and set against HSE06's band edges", "program": "VASP 6.6.1 for the supercells' structures, with our DFT code for their energies, our DFT code for the band edges and the permittivity, and pydefect 0.10.1 for the correction", "known_error": "Twenty donors' levels were 0.15 eV from measured ones on average, but the seven deeper than 0.1 eV were 0.4 off and the worst 1.4; formation energies were 0.5 eV off for Schottky and Frenkel pairs, nearly all in halides, and a like calculation of neutral oxygen vacancies was 0.8 eV off. All those tests but the oxygen vacancies' had VASP's energies for the supercells, and not our DFT code's. The cells weren't relaxed again in our DFT code, which would usually change the energies only slightly. A capture's relaxation and emission peak are more sensitive to that."}, "notes": ["Charges from +1 to −1 were calculated, in a supercell of 160 atoms whose images lie 12.4 Å apart. There, at one mean-value k-point, away from Γ, VASP relaxed eleven defect structures with PBEsol, and then, with r²SCAN+rVV10, the best at each charge that the defect held. A relaxation stops, often at its first step in the second functional, once it is predicted to gain under 4 meV more in the first or 8 meV in the second, and that gain is counted. One that runs out of steps may have up to 50 meV left. The size correction (after Kumagai and Oba) uses a static permittivity taken as 2.7 to 4.0 by axis. In our DFT code's perturbation theory with r²SCAN a polar vibration is too near zero in frequency to fix the permittivity, and that vibration is taken as real and very soft.", "The remaining notes are on the crystal's structure and ground state.", "In a crystal of molecules, the gap in r²SCAN+rVV10 was typically 35 to 45% narrower than by G₀W₀ in our tests."], "caution": "Some of these results are doubtful; see the notes after them.", "structure": {"cell": {"a": 11.136, "b": 9.302, "c": 8.221, "beta": 98.41}, "sites": [["C", "4e", 0.0049, 0.1863, 0.4483], ["C", "4e", 0.0099, 0.0305, 0.2155], ["C", "4e", 0.0559, 0.6169, 0.1899], ["C", "4e", 0.1301, 0.1745, 0.4892], ["C", "4e", 0.1346, 0.0169, 0.2541], ["C", "4e", 0.1866, 0.638, 0.2363], ["C", "4e", 0.193, 0.0906, 0.3905], ["C", "4e", 0.3699, 0.6312, 0.4157], ["C", "4e", 0.433, 0.0105, 0.9675], ["H", "4e", 0.039, 0.0264, 0.8885], ["H", "4e", 0.0463, 0.7514, 0.9766], ["H", "4e", 0.1853, 0.5474, 0.6776], ["H", "4e", 0.1775, 0.2293, 0.596], ["H", "4e", 0.2353, 0.6827, 0.1406], ["H", "4e", 0.3879, 0.7073, 0.5184], ["H", "4e", 0.3868, 0.0607, 0.0617], ["H", "4e", 0.4076, 0.6782, 0.311], ["H", "4e", 0.4224, 0.0838, 0.862], ["N", "4e", 0.2401, 0.6097, 0.3803], ["Br", "4e", 0.3646, 0.0757, 0.4434]], "relaxed_in": "r²SCAN+rVV10", "starting_structure": "a measured one from the Crystallography Open Database"}, "values": {"host_band_gap_eV": 4.16, "stable_charges": [1, 0, -1], "transition_levels": [{"charges": "+1/0", "above_valence_band_eV": 1.39, "below_conduction_band_eV": 2.77}, {"charges": "0/-1", "above_valence_band_eV": 3.93, "below_conduction_band_eV": 0.22}], "formation_energy_with_fermi_level_at_valence_band_top_eV": {"+1": -1.95, "0": -0.56, "-1": 3.37}, "formation_energy_with_fermi_level_in_mid_gap_eV": -0.56, "growth_for_these_energies": {"chemical_potentials_from_elements_at_0_K_eV": {"S": 0.0, "N": -1.23}, "in_equilibrium_with": ["the phases into which the crystal would decompose, in its place", "Br₂ gas at 1000 K and 1 bar", "elemental C", "elemental S", "solid CH₄ from the Materials Project", "solid NH₄Br from the Materials Project"]}, "unpaired_electrons": {"+1": 0, "0": 1, "-1": 0}, "capture_of_a_carrier": {"charge_before": 1, "captures": "electron", "zero_phonon_line_eV": 2.77, "relaxation_energy_eV": 0.24, "mean_phonon_energy_meV": 76, "huang_rhys_factor": null, "classical_barrier_to_nonradiative_capture_eV": null, "emission_peak_if_radiative_eV": 2.53, "emission_width_at_300_K_eV": 0.33}}, "ground_state": {"method": "r²SCAN+rVV10", "program": "our DFT code", "energy_above_hull_meV_per_atom": 255, "magnetic_order": "none"}, "notes_on_the_results": {"notes": ["Its formation energy is below zero at every Fermi level, so either the crystal takes up this defect in bulk, or a competing phase that would limit it isn't listed.", "Aligned by the mean electrostatic potential, HSE06's valence-band top lies 0.36 eV below r²SCAN+rVV10's, and its conduction-band bottom 0.41 eV above r²SCAN+rVV10's, whose gap is 3.38 eV with the supercell's settings. Unless it is said below, a deep level stays put while those edges move, so its depth changes by that edge's shift.", "The formation energies and levels are from single points in our DFT code with r²SCAN+rVV10, at the same k-point, on the structures that VASP relaxed: the perfect cell's and the defect's at charges of +1, 0 and −1. The elements' energies are our DFT code's too, as the chemical potentials are. The structures, the spins, the orbitals that decide which states count and the relaxation that follows a capture are VASP's. So are r²SCAN's own gap and band edges above.", "At a charge of +1, it has 2 C at 1.65 to 1.80 Å, where N had 2 C at 1.27 to 1.45 Å, and lies 0.3 Å off the site. At a charge of 0, with one unpaired electron and 31% of the atoms' spin on one C, it has 2 C at 1.70 to 1.81 Å, where N had 2 C at 1.27 to 1.45 Å, and lies 0.7 Å off the site. At a charge of −1, it has 2 C at 1.73 to 1.79 Å, where N had 2 C at 1.27 to 1.45 Å, and lies 0.8 Å off the site.", "By these energies the crystal can't form from Br₂, H₂ and N₂ at 1000 K and 1 bar (−1.08 eV for Br, −0.71 eV for H and −1.03 eV for N), so, of the growths that its competing phases allow, the one that needs the least of those gases is taken, whether or not it is the best. These energies put the crystal 255 meV per atom above its competing phases of other formulas, so it is taken as level with them, which narrows the chemical potentials' range or fixes them.", "At a charge of +1 the defect can capture an electron from the conduction-band bottom, which frees 2.77 eV. The atoms then move, by 6.1 amu^½ Å in mass-weighted distance, and give 0.24 eV to phonons, so the emission peaks at 2.53 eV. Of that relaxation, 0.04 eV is the correction for the cell's size, mostly for the ions' polarisation beyond it. The motion and its forces are only those within the cell. By the forces that set off that motion, the phonons' mean energy is 76 meV. That makes the band 0.32 eV wide at half its height in the cold, and 0.33 eV at 300 K. The classical barrier to capture and the Huang–Rhys factor are too sensitive to the small forces that were left on the initial structure to be given. Any error in HSE06's gap passes into these energies. Stiff modes rule the phonons' mean energy, and far softer ones the atoms' motion, so a Huang–Rhys factor made from that energy couldn't be trusted. In our tests in GaN, this method's emission peaks were 0.15 to 0.9 eV too low.", "With the Fermi level less than 1.95 eV above the valence-band top, or less than 0.78 eV below the conduction-band bottom, its energy is below zero, so it would form until it had pushed the Fermi level back. No growth is in equilibrium with so unstable a crystal. Its own atoms' chemical potentials are on average 0.26 eV higher than those that are used, and one element's may be many times that, which would shift the formation energies, but not the levels. The supercell's shape and volume were held, and the strain around this S reaches its images, so the formation energies may be too high or too low.", "The level (0/−1) lies inside r²SCAN's own conduction band, and would leave the gap if it moved with that edge to HSE06's. Only the nearest neighbours are listed, so longer bonds may be left out. HSE06 often makes so wide a gap too narrow, by a few tenths of an eV or, in the widest, by over 2 eV, so levels may lie further from one edge or both than is given, and one just inside the true gap may be missed. The edges' error also passes into the formation energies of charged states, and of those with a shallow or localised carrier."]}, "run_times": {"this_property": ["Our DFT code, r²SCAN single point, 2 runs (80 atoms): 9 s (12 k-points) and 15 s (54 k-points) on 16 vCPUs.", "Our DFT code, r²SCAN single point with band energies, 3 runs (80 atoms): from 21 s (12 k-points, bands at 20 k-points) to 30 s (12 k-points, bands at 51 k-points) on 16 vCPUs (Intel Xeon), summing to 74 s.", "Our DFT code, HSE06 single point with band energies (80 atoms, 8 k-points, bands at 1 k-point): 1.9 min on 32 vCPUs (Intel Xeon).", "Our DFT code, r²SCAN DFPT Γ-point phonons, permittivity and Born charges with their ground state (80 atoms, 12 k-points, further k-points of its own for the field's response): 5.4 min on 16 vCPUs (Intel Xeon).", "pydefect, finite-size charge corrections, 11 runs: 2 to 3 s each on 4 vCPUs (AMD EPYC), summing to 23 s.", "Our DFT code, r²SCAN+rVV10 single point, 4 runs (160 atoms, 1 k-point): from 42 s (charged cell) to 3.1 min on 4 vCPUs (Intel Xeon), summing to 6.3 min.", "Our DFT code, r²SCAN+rVV10 single point with band energies (80 atoms, 24 k-points, bands at 4 k-points): 1.8 min on 4 vCPUs (Intel Xeon).", "Its runs, timed or not, include those on the perfect crystal, and any on an element, but not those behind its hull of competing phases."]}}